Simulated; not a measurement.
{"formula": "Nb3V3Sb2", "space_group": "Pmm2", "property": "Bader charges", "method": {"name": "r²SCAN, with Bader's analysis of the density", "program": "our DFT code", "known_error": "In our tests on over 100 crystals, our DFT code's and VASP's mean charges of an element differed by 0.01 e in the median, and by about 0.3 e at most, in perchlorates, where our DFT code's match a calculation with all the electrons."}, "notes": ["Sites are numbered by element in the order of the structure's list, and are given only where an element's atoms differ by 0.05 e or more.", "A Bader charge is not an oxidation state: in a salt it's usually smaller, and in an alloy it also counts how the atoms share the space.", "Our own script averages the atoms' charges, and gives any maximum of the density on a bond between two like atoms of a non-metal or metalloid to those atoms.", "Electrons between the atoms, as in an electride, count as an atom's unless the density has a maximum there.", "The values leave out spin–orbit coupling."], "structure": {"cell": {"a": 5.09, "b": 5.163, "c": 5.097}, "sites": [["Nb", "1a", 0, 0, 0], ["Nb", "2h", 0.5, 0.2504, 0.2468], ["V", "1a", 0, 0, 0.4985], ["V", "2f", 0.2536, 0.5, 0.7567], ["Sb", "1b", 0, 0.5, 0.2635], ["Sb", "1c", 0.5, 0, 0.7424]], "relaxed_in": "r²SCAN", "starting_structure": "a calculated one from the Open Quantum Materials Database"}, "values": {"mean_charges_e": {"Nb": 0.34, "V": 0.47, "Sb": -1.22}, "charges_of_unlike_sites_e": {"Nb1": 0.28, "Nb2": 0.37, "V1": 0.53, "V2": 0.45}, "mean_basin_volumes_Å3": {"Nb": 16.3, "V": 13.0, "Sb": 23.1}}, "ground_state": {"method": "r²SCAN", "program": "our DFT code", "energy_above_hull_meV_per_atom": 68, "magnetic_order": "none"}, "run_times": {"this_property": ["Our DFT code, r²SCAN single point with Bader charges (8 atoms, 640 k-points): 54 s on 4 vCPUs (Intel Xeon)."]}}